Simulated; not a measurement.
{"formula": "Rb2PdBr4", "space_group": "P4/mmm", "property": "relaxed structure and formation energy", "method": {"name": "r²SCAN+rVV10", "program": "dft"}, "notes": ["A learned potential took the relaxation's first steps, and DFT finished it. No distortion of lower symmetry was looked for, except any that an order of spins or orbitals brings, so the crystal may be unstable against one.", "The hull is built from a list of measured and predicted phases of these elements, in the same method. Most of those were relaxed by a learned potential and then loosely by DFT, which in a few left the potential's cell as it was.", "In our tests the cohesive energies of 22 transition metals missed by 0.4 eV per atom on average, and a compound carries its elements' errors in proportion.", "The formation energy is relative to bcc Rb, fcc Pd (ferromagnetic in r²SCAN+rVV10, unlike the real metal; the moments lower that metal by about 10 meV per Pd atom) and solid Br₂.", "Our list of phases has no other structure of this formula, so none was compared.", "In our tests on compounds of Rh, Ir, Pd, Pt or Au with oxygen or a halogen, the gap in r²SCAN+rVV10 was typically 30 to 50% narrower than HSE06's, which may itself be too wide."], "structure": {"cell": {"a": 7.51, "c": 4.458}, "sites": [["Rb", "2e", 0, 0.5, 0.5], ["Pd", "1a", 0, 0, 0], ["Br", "4j", 0.2315, 0.2315, 0]], "relaxed_in": "r²SCAN+rVV10", "before_relaxation": {"source": "a calculated one, made by putting other elements into a structure from the Materials Project or the Crystallography Open Database and relaxing it with the learned potential PET-OMat", "space_group": "P4/mmm", "cell": {"a": 7.749, "c": 4.655}, "sites": [["Rb", "2e", 0, 0.5, 0.5], ["Pd", "1a", 0, 0, 0], ["Br", "4j", 0.2258, 0.2258, 0]]}}, "values": {"formation_energy_eV_per_atom": -1.335, "energy_above_hull_meV_per_atom": 0, "cohesive_energy_eV_per_atom": 3.05, "band_gap_eV": 1.5, "gap_is_direct": true, "least_direct_gap_eV": 1.5, "density_g_per_cm3": 3.94, "volume_Å3_per_atom": 35.92, "magnetic_order": "none", "dimensions_of_bonding": 3, "is_polar": false, "nearest_neighbours_Å": {"Pd–Br": 2.46, "Rb–Br": 3.47}, "neighbours": {"Rb": "8 Br at 3.47 Å [distorted RbBr₈ cube]", "Pd": "4 Br at 2.46 Å [PdBr₄ square]", "Br": "1 Pd at 2.46 Å and 4 Rb at 3.47 Å"}, "lowest_mixture_of_other_formulas": [{"formula": "RbPdBr3", "space_group": "Pm-3m", "share_of_atoms": 0.714, "formation_energy_eV_per_atom": -1.071, "structure_is_from": "the Materials Project"}, {"formula": "RbBr", "space_group": "Pm-3m", "share_of_atoms": 0.286, "formation_energy_eV_per_atom": -1.985, "structure_is_from": "the Materials Project"}], "energy_above_that_mixture_meV_per_atom": -3}, "notes_on_the_results": {"notes": ["The RbBr in the mixture lies 3 meV per atom below its usual form, which is in space group Fm-3m (COD 9009737).", "The relaxed crystal is itself among the listed phases, one built by analogy with a form of K₂PdBr₄.", "No moments survive from a start with parallel spins.", "The band gap is direct, at M."], "on_the_method": {"known_error": "On compounds with a large volume per atom in our tests, it missed measured formation enthalpies by 0.06 eV per atom and volumes by 1.7% on average. Its competing phases and elements may have used any of our builds. Put on one zero, their energies agreed within 0.13 meV per atom in nine of ten, but about one magnetic run in fifty ended in another state."}}, "run_times": {"relaxation_and_ground_state": ["The learned potential PET-MAD, first guess at the structure, which DFT may not use (7 atoms): 10 s on 4 vCPUs (AMD EPYC).", "r²SCAN+rVV10 single point (7 atoms, 45 k-points, spin-polarised): 7 s on 4 vCPUs (Intel Xeon).", "r²SCAN+rVV10 relaxation (7 atoms, 45 k-points, 6 steps): 11 s on 4 vCPUs (Intel Xeon).", "r²SCAN+rVV10 relaxation (7 atoms, 160 k-points, 2 steps): 13 s on 16 vCPUs (AMD EPYC).", "r²SCAN+rVV10 single point with band energies, 2 runs (7 atoms, 45 k-points): 6 s (bands at 3 k-points) and 7 s (bands at 33 k-points) on 4 vCPUs (AMD EPYC).", "Together these used 6.2 vCPU-minutes."]}}